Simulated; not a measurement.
{"formula": "Rb2CuTaSe4", "space_group": "Fddd", "property": "point defect", "of": {"defect": "Ta on Cu's site"}, "method": {"name": "HSE06 supercell at one k-point, with the atoms held where r²SCAN+rVV10 left them after a search in PBEsol, and corrected for its size", "program": "VASP 6.6.1, with our DFT code for the band gap and the permittivities, and pydefect 0.10.1 for the correction"}, "notes": ["Charges from +4 to −2 were calculated, in a supercell of 48 atoms whose images lie 11.0 Å apart. There, at one mean-value k-point, away from Γ, VASP relaxed 24 defect structures with PBEsol, and then, with r²SCAN+rVV10, the best at each charge that the defect held. A relaxation stops, often at its first step in the second functional, once it is predicted to gain under 4 meV more in the first or 8 meV in the second, and that gain is counted. One that runs out of steps may have up to 50 meV left. The size correction (after Kumagai and Oba) uses a static permittivity of 6.3 to 7.5 by axis.", "Where Ta has a partly filled d or f shell, its levels are less sure, since its structures and spins come from semilocal functionals, and a hybrid too can misplace such a shell.", "Each charge's spin was chosen at a k-point that splits degenerate levels, and in PBEsol unless another came close there, so a higher one may be the true one. Only the nearest neighbours are listed, so longer bonds may be left out.", "The remaining notes are on the crystal's structure and ground state.", "r²SCAN+rVV10 puts Cu's and Ag's filled d levels too high, so such a compound's gap is typically 0.6 to 1.1 eV too narrow, and can close."], "caution": "Some of these results are doubtful; see the notes after them.", "structure": {"origin_choice": 2, "cell": {"a": 5.737, "b": 13.816, "c": 24.436}, "sites": [["Rb", "16g", 0.125, 0.125, 0.4457], ["Cu", "8a", 0.125, 0.125, 0.125], ["Ta", "8b", 0.125, 0.125, 0.625], ["Se", "32h", 0.1198, 0.2747, 0.9314]], "relaxed_in": "r²SCAN+rVV10", "starting_structure": "a measured one from the Crystallography Open Database"}, "values": {"host_band_gap_eV": 2.91, "stable_charges": [1, 0], "transition_levels": [{"charges": "+1/0", "above_valence_band_eV": 1.14, "below_conduction_band_eV": 1.77}]}, "ground_state": {"method": "r²SCAN+rVV10", "program": "our DFT code", "energy_above_hull_meV_per_atom": 0, "magnetic_order": "none"}, "notes_on_the_results": {"notes": ["VASP then ran HSE06 on four of the defect's structures and on the perfect cell, with the atoms held. Those are the states that were stable in r²SCAN or might become so, with any other spin that lay lowest in PBEsol but that neither of the two could hold, and the hybrid hasn't tested any other charge. The valence-band top is the perfect cell's highest level, moved by r²SCAN's step from its k-point to the true top, and the gap of 2.9 eV is HSE06's by our DFT code. These values leave out spin–orbit coupling, which narrows the ground state's gap by 0.04 eV.", "As the Fermi level rises through the gap, the defect's charge goes from +1 to 0. (+1/0) lies 1.14 eV above the valence-band top and 1.77 eV below the conduction-band bottom. No negative state was found to be stable in the gap (though the crossing (0/−1) lies only 0.07 eV inside the conduction band).", "Counting from the valence-band top, the study from r²SCAN+rVV10's energies, in the same gap, has (+1/0) at 1.17 eV; (0/−1) at 2.78 eV.", "At a charge of +1, with one unpaired electron and 83% of the atoms' spin on three Ta, it has 4 Se at 2.48 Å and 2 Ta at 2.94 Å, where Cu had 4 Se at 2.44 Å and 2 Ta at 2.87 Å. At a charge of 0, it has 4 Se at 2.48 Å and 2 Ta at 2.96 Å, where Cu had 4 Se at 2.44 Å and 2 Ta at 2.87 Å.", "HSE06 often makes so wide a gap too narrow, by a few tenths of an eV or, in the widest, by over 2 eV, so levels may lie further from one edge or both than is given, and one just inside the true gap may be missed."], "on_the_method": {"known_error": "This sort of defect wasn't checked systematically, but donors' levels deeper than 0.1 eV were 0.3 eV from measured ones on average, and anion vacancies' 0.5 eV."}}, "run_times": {"this_property": ["Our DFT code, r²SCAN single point, 2 runs (16 atoms): 17 s (20 k-points) and 29 s (80 k-points) on 4 vCPUs (AMD EPYC).", "Our DFT code, r²SCAN single point with band energies, 2 runs (16 atoms, 20 k-points): 12 s (bands at 27 k-points) and 17 s (bands at 64 k-points) on 16 vCPUs (AMD EPYC).", "Our DFT code, HSE06 single point with band energies (16 atoms, 24 k-points, bands at 4 k-points): 3.4 min on 16 vCPUs (Intel Xeon).", "Our DFT code, r²SCAN single point with band energies (16 atoms, 75 k-points, bands at 4 k-points): 32 s on 4 vCPUs (Intel Xeon).", "Our DFT code, r²SCAN DFPT Γ-point phonons, permittivity and Born charges with their ground state (16 atoms, 40 k-points, further k-points of its own for the field's response): 76 s on 16 vCPUs (Intel Xeon).", "pydefect, finite-size charge corrections, 26 runs: 2 to 3 s each on 4 vCPUs (AMD EPYC), summing to 64 s.", "Its runs, timed or not, include those on the perfect crystal, and the semilocal search for the defect's structures."]}}